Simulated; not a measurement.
{"formula": "La6Ge2SeS3", "space_group": "C2/m", "property": "band gap", "method": {"name": "HSE06, without phonons or spin–orbit coupling", "program": "dft", "known_error": "In our tests HSE06 closed several narrow gaps, of up to 0.3 eV, and an optical one of 0.75 eV. A zero can also be false where the real crystal has a lower symmetry."}, "notes": ["The calculation keeps the crystal's symmetry, so it could miss a gap that needs orbitals or charges to order, or atoms to pair."], "values": {"band_gap_eV": 0.0}, "structure": {"cell": {"a": 18.586, "b": 4.296, "c": 8.525, "beta": 102.57}, "sites": [["La", "4i", 0.1668, 0, 0.5835], ["La", "4i", 0.1692, 0, 0.0858], ["La", "4i", 0.499, 0, 0.7419], ["Ge", "4i", 0.3353, 0, 0.6705], ["Se", "2a", 0, 0, 0], ["S", "2c", 0, 0, 0.5], ["S", "4i", 0.3346, 0, 0.1656]], "relaxed_in": "r²SCAN+rVV10", "starting_structure": "a calculated one from the Alexandria database"}, "ground_state": {"method": "r²SCAN+rVV10", "program": "dft", "energy_above_hull_meV_per_atom": 24, "band_gap_eV": 0.0, "magnetic_order": "none"}, "run_times": {"this_property": ["HSE06 single point with band energies (12 atoms, 64 k-points, bands at 11 k-points): 42 s on 16 vCPUs (AMD EPYC)."]}}